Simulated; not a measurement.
{"fragment": "RuO3(OH)", "formula": "RuHO4", "face": "Ru(0001)", "about": "Part of a network of reactions for the thermal atomic layer deposition of Ru on itself. The slab was cut from the crystal at rev-vdW-DF2's lattice (a = 2.711, c = 4.276 Å), and is 6.4 Å thick, with its lowest 50% of atoms held. In rev-vdW-DF2's tests of this slab with Cl, CO and an adatom, a finer k-mesh than the energies' moved an energy of adsorption by up to 0.01 eV (0.5%), a wider cell (where the site was the same) by 0.01 eV (0.6%), and more held layers by 0.07 eV (3.3%), where the percentages are of those energies' mean size.", "method": "Plane-wave PAW DFT. rev-vdW-DF2 made the structures and vibrations, from starts that learned potentials proposed, and r²SCAN+rVV10, optB88-vdW and RPBE are single points on those structures. optB88-vdW is close kin to rev-vdW-DF2, so their agreement shows little, and RPBE has no dispersion, so it binds large fragments too weakly. A star marks what is adsorbed. Each fragment is alone in its cell on a clean face, where a film that grows is crowded and rough. Energies are electronic, with no zero-point energy unless they say so. The slab is Ru64, with its lowest 32 atoms held, in a cell of 1.02 nm² by 22.5 Å, with a dipole correction. Its k-mesh is 2×2 shifted for structures and 3×3 shifted for energies, which are extrapolated from a Gaussian smearing of 0.2 eV. Each energy had a search for lower electronic states. rev-vdW-DF2's also tested for a magnet, and the other methods have spin only where it found one. Free molecules and solids were relaxed in rev-vdW-DF2 too, in cells and meshes of their own, and each method has one cutoff for them and the slab. Atoms count as bonded within 1.22 times the sum of their covalent radii plus 0.1 Å, and hollows of different stacking aren't told apart. Wavenumbers are with the slab held still, so by the reduced mass the stretch of a bond to one of its atoms is too low, by up to about half where that atom is much the lighter.", "search": "The learned potential PET-MAD relaxed 64 starts, which were made by docking it at random sites. It then tried 32 changes to the lowest. Another learned potential relaxed 96 more starts. DFT relaxed 6 of the proposed structures.", "known_errors": ["Against 9 binding energies of H, O and small molecules on Ru, Rh and Ir, derived from measurements, the mean absolute error was 0.33 eV (29% of the mean size) in rev-vdW-DF2, 0.49 (43%) in r²SCAN+rVV10, 0.33 (29%) in optB88-vdW and 0.29 (25%) in RPBE. In rev-vdW-DF2, all of them were too strong. RPBE's error is mostly that of NH₃ and two alkanes, which it binds too weakly or not at all. In rev-vdW-DF2, 7 differences between them of over 0.2 eV (0.61 on average) were 25% off, and 100% had the right sign. So rev-vdW-DF2 missed our pass mark (0.2 eV and 25%, with differences under 50% off and 85% right in sign). Trends between faces are barely tested. No measured case had a halogen, a precursor or a large ligand, or was on Mo or a compound.", "In all 26 whole reactions that were checked against tabulated enthalpies (of metal halides, carbonyls and RuO₄), all four methods put the way from the gaseous precursor to the film too far uphill, by a mean 1.6 to 1.9 eV a molecule (47% to 57% of the mean size). Their spread doesn't show this error, and how it's shared among the steps is unknown.", "A random 75 early fragments were searched again, about three times as hard and from another seed. In rev-vdW-DF2 that found a state over 0.1 eV lower (3% of a mean formation energy) in 6 of them, by at most 0.8 eV. The larger ones among them had had about 50 to 65 starts on PET-MAD, where later ones have 112."], "first_starts_that_became_something_else_on_PET-MAD": {"RuO2(OH)* + O*": 19, "RuO(OH)* + 2 O*": 4, "RuO3* + OH*": 2}, "formation_energy_eV": {"reaction": "Ru(solid) + 4 H2O(g) → RuO3(OH)* + 3.5 H2(g)", "rev-vdW-DF2": 0.99, "r²SCAN+rVV10": 0.84, "optB88-vdW": 0.72, "RPBE": 2.67, "range": "1.95 eV, 149% of their mean size (0.27 eV without RPBE)", "signs": "agree"}, "in_rev-vdW-DF2": {"bonded": "Ru to 3 Ru; O to 1 Ru; O to 2 Ru (×3)", "bonds_to_the_slab_Å": {"Ru1–Ru(s)": [2.48, 2.48, 2.52], "O2–Ru(s)": [2.13], "O4–Ru(s)": [2.03, 2.06], "O5–Ru(s)": [2.07, 2.08], "O6–Ru(s)": [2.0, 2.17]}, "own_bonds_Å": {"Ru1–O2": 2.03, "O2–H3": 0.98, "Ru1–O4": 2.08, "Ru1–O5": 2.02, "Ru1–O6": 2.04}, "bader_charge_e": -2.02, "bader_charges_e": {"Ru1": 1.02, "O2": -1.0, "H3": 0.54, "O4": -0.85, "O5": -0.86, "O6": -0.88}, "work_function_eV": {"clean": 5.3, "with_it": 5.23}, "d_band_centre_of_the_bonded_atoms_when_clean_eV": -1.46, "largest_move_of_a_slab_atom_Å": 0.2, "wavenumbers_cm-1": "130 137 182 228 241 263 288 300 318 366 395 460 484 489 503 718 794 3488", "poses_and_their_eV_above_it_on_the_structures_mesh": [["Ru to 3 Ru; O to 1 Ru; O to 2 Ru (×3)", 0.0], ["Ru to 3 Ru; O to 1 Ru (×4)", 0.04], ["Ru to 3 Ru; O to 1 Ru (×2); O to 2 Ru (×2)", 0.07], ["Ru to 3 Ru; O to 2 Ru (×2); O to 3 Ru", 0.13]], "structure_Å": "Ru1 0.00 0.00 1.88; O2 1.77 -0.96 2.14; H3 2.48 -0.33 2.37; O4 -0.80 -1.91 1.65; O5 -1.94 0.54 1.66; O6 1.13 1.68 1.66; Ru(s) 1.45 -0.82 0.04; Ru(s) -0.05 1.73 0.05; Ru(s) -1.56 -0.80 0.12; Ru(s) -0.11 -3.05 0.08; Ru(s) -2.73 1.59 0.07; Ru(s) 2.62 1.63 0.09"}, "doubts": ["Some of these results are doubtful; see the notes after them."], "notes_on_the_results": {"doubts": ["In DFT 1 of its 6 starts didn't stay whole, and the lowest of those became RuO2(OH)* + O*, so this minimum may be a high and short-lived one, whose energy is no guide to how strongly the face binds it."]}, "run_times": ["a search for a fragment's poses with the learned potential PET-MAD (70 atoms): 196 s on 16 vCPUs (AMD EPYC).", "relaxations with a learned potential, and not DFT (70 atoms): 11 s on one shared H100.", "rev-vdW-DF2 relaxation of a slab, 7 runs (64 to 70 atoms): 29 to 112 s each on 16 vCPUs (AMD EPYC).", "rev-vdW-DF2 single point on a slab, with a search for lower electronic states, 4 runs (64 to 70 atoms): 16 to 310 s each on 16 vCPUs (AMD EPYC).", "r²SCAN+rVV10 single point on a slab, with a search for lower electronic states, 2 runs (64 to 70 atoms): 114 to 130 s each on 16 vCPUs (AMD EPYC).", "optB88-vdW single point on a slab, with a search for lower electronic states, 2 runs (64 to 70 atoms): 32 to 37 s each on 16 vCPUs (AMD EPYC).", "RPBE single point on a slab, with a search for lower electronic states, 2 runs (64 to 70 atoms): 24 to 41 s each on 16 vCPUs (AMD EPYC).", "rev-vdW-DF2 force constants of an adsorbate by finite differences in the DFT code (70 atoms): 346 s on 16 vCPUs (AMD EPYC)."]}